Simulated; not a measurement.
{"formula": "Y2ScZrAs4", "space_group": "P2/m", "property": "relaxed structure and formation energy", "method": {"name": "r²SCAN", "program": "dft", "known_error": "On compounds other than oxides and halides in our tests, it missed measured formation enthalpies by 0.06 eV per atom and volumes by 1.6% on average. Its competing phases and elements may have used any of our builds. Put on one zero, their energies agreed within 0.13 meV per atom in nine of ten, but about one magnetic run in fifty ended in another state."}, "notes": ["A learned potential took the relaxation's first steps, and DFT finished it. No distortion of lower symmetry was looked for, except any that an order of spins or orbitals brings, so the crystal may be unstable against one.", "The hull is built from a list of measured and predicted phases of these elements, in the same method. Most of those were relaxed by a learned potential and then loosely by DFT, which in a few left the potential's cell as it was.", "In our tests the cohesive energies of 22 transition metals missed by 0.4 eV per atom on average, and a compound carries its elements' errors in proportion.", "The states at the Fermi level are averaged over about 0.1 eV.", "A label such as Y1 counts that element's sites, in the structure's order.", "Our list of phases has no other structure of this formula, so none was compared."], "structure": {"cell": {"a": 6.895, "b": 3.979, "c": 6.907, "beta": 109.34}, "sites": [["Y", "1a", 0, 0, 0], ["Y", "1e", 0.5, 0.5, 0], ["Sc", "1f", 0, 0.5, 0.5], ["Zr", "1g", 0.5, 0, 0.5], ["As", "2m", 0.2451, 0, 0.7346], ["As", "2n", 0.2548, 0.5, 0.2648]], "relaxed_in": "r²SCAN", "before_relaxation": {"source": "a calculated one from the Alexandria database", "space_group": "P2/m", "cell": {"a": 6.904, "b": 3.99, "c": 6.922, "beta": 109.35}, "sites": [["Y", "1a", 0, 0, 0], ["Y", "1e", 0.5, 0.5, 0], ["Sc", "1f", 0, 0.5, 0.5], ["Zr", "1g", 0.5, 0, 0.5], ["As", "2m", 0.2445, 0, 0.7345], ["As", "2n", 0.2542, 0.5, 0.2646]]}}, "values": {"formation_energy_eV_per_atom": -1.632, "energy_above_hull_meV_per_atom": 11, "cohesive_energy_eV_per_atom": 5.31, "band_gap_eV": 0.0, "states_at_fermi_level_per_eV_per_atom": 0.23, "unenhanced_sommerfeld_coefficient_mJ_per_K2_per_mol_of_atoms": 0.54, "density_g_per_cm3": 5.7, "volume_Å3_per_atom": 22.35, "magnetic_order": "none", "dimensions_of_bonding": 3, "is_polar": false, "nearest_neighbours_Å": {"Sc–As": 2.76, "Zr–As": 2.76, "Y–As": 2.87}, "neighbours": {"Y1": "6 As (4 at 2.87 and 2 at 2.88 Å) [YAs₆ octahedron]", "Y2": "6 As (2 at 2.87 and 4 at 2.88 Å) [YAs₆ octahedron]", "Sc": "6 As at 2.76 Å [ScAs₆ octahedron]", "Zr": "6 As at 2.76 Å [ZrAs₆ octahedron]", "As1": "1 Zr at 2.76 Å, 2 Sc at 2.76 Å and 3 Y at 2.88 Å", "As2": "1 Sc at 2.76 Å, 2 Zr at 2.76 Å and 3 Y at 2.87 Å"}, "shortest_distances_of_other_pairs_Å": {"Y–Y": 3.98, "Sc–Sc": 3.98, "Zr–Zr": 3.98, "Sc–Zr": 3.98, "Y–Sc": 3.99, "Y–Zr": 3.99}, "lowest_mixture_of_other_formulas": [{"formula": "YAs", "space_group": "Fm-3m", "share_of_atoms": 0.5, "formation_energy_eV_per_atom": -1.816, "structure_is_from": "the Materials Project"}, {"formula": "Sc5ZrAs6", "space_group": "C2/m", "share_of_atoms": 0.3, "formation_energy_eV_per_atom": -1.56, "structure_is_from": "Alexandria"}, {"formula": "ZrAs", "space_group": "P6_3/mmc", "share_of_atoms": 0.2, "formation_energy_eV_per_atom": -1.332, "structure_is_from": "the Materials Project"}], "energy_above_that_mixture_meV_per_atom": 11}, "notes_on_the_results": {"notes": ["Through its 6 As, Y1 shares edges with 6 Y, 4 Sc and 2 Zr, and corners with 6 Zr. Through its 6 As, Y2 shares edges with 6 Y, 2 Sc and 4 Zr, and corners with 6 Sc. Through its 6 As, Sc shares edges with 6 Y, 2 Sc and 4 Zr, and corners with 6 Y. Through its 6 As, Zr shares edges with 6 Y, 4 Sc and 2 Zr, and corners with 6 Y.", "The formation energy is relative to hcp Y (ferromagnetic in r²SCAN, unlike the real metal; the moments lower that metal by about 40 meV per Y atom), hcp Sc (ferromagnetic in r²SCAN, unlike the real metal; the moments lower that metal by about 40 meV per Sc atom), ω-Zr (lower in r²SCAN than its usual form) and black As (not its usual form).", "No lower state came from starting with parallel or opposed spins."]}, "run_times": {"relaxation_and_ground_state": ["The learned potential PET-MAD, first guess at the structure, which DFT may not use (8 atoms): 18 s on 4 vCPUs (AMD EPYC).", "r²SCAN single point, 8 runs (8 atoms): from 12 s (240 k-points, light settings) to 25 s (200 k-points, spin-polarised, light settings) on 4 vCPUs (AMD EPYC), summing to 2.2 min.", "r²SCAN single point, 5 runs: from 9 s (8 atoms, 490 k-points) to 16 s (16 atoms, 100 k-points, spin-polarised, light settings) on 16 vCPUs (AMD EPYC), summing to 65 s.", "r²SCAN relaxation (8 atoms, 240 k-points, 4 steps): 10 s on 16 vCPUs (AMD EPYC).", "r²SCAN single point with band energies (8 atoms, 250 k-points, bands at 366 k-points): 13 s on 16 vCPUs (AMD EPYC).", "Together these used 33 vCPU-minutes."]}}